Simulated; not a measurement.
{"formula": "Y3ScSb2", "space_group": "Ibam", "property": "vacancy", "of": {"defect": "Y vacancy", "site": ["Y", "4a", 0, 0, 0.25], "charge": 0}, "method": {"name": "r²SCAN+rVV10 supercell, relaxed in a fixed cell", "program": "dft", "known_error": "In 25 pure metals the vacancy's energy was 0.3 eV from the measured one on average and up to 1.1 eV off; no alloy or metallic compound was checked, and of magnetic compounds only two oxides, whose O vacancies were 0.3 and 0.9 eV too high."}, "notes": ["It is in a ferromagnetic supercell of 48 atoms that repeats every 9.4 Å.", "An element's sites are numbered in the order in which the structure lists them.", "The values leave out spin–orbit coupling."], "caution": "Some of these results are doubtful; see the notes after them.", "structure": {"cell": {"a": 6.209, "b": 16.628, "c": 6.217}, "sites": [["Y", "4a", 0, 0, 0.25], ["Y", "8j", 0.2497, 0.1756, 0], ["Sc", "4b", 0.5, 0, 0.25], ["Sb", "8j", 0.2442, 0.3635, 0]], "relaxed_in": "r²SCAN+rVV10", "starting_structure": "a calculated one from the Alexandria database"}, "values": {"formation_energy_with_its_atom_put_in_its_element_eV": 0.58, "the_same_with_no_atom_moved_eV": 1.42, "element_as": "hcp Y (space group P6_3/mmc, ferromagnetic in r²SCAN+rVV10, unlike the real metal; the moments lower that metal by about 40 meV per Y atom)", "change_of_net_moment_muB": -1.9}, "ground_state": {"method": "r²SCAN+rVV10", "program": "dft", "energy_above_hull_meV_per_atom": 13, "magnetic_order": "ferromagnetic", "kind_of_order_is_decided_in_this_method": false}, "notes_on_the_results": {"notes": ["Of the sites that DFT relaxed, the cheapest is Y1.", "Relaxing moves the nearest atoms: 2 Sc by 0.27 Å inwards; 6 Y by up to 0.44 Å inwards; 4 Sb by 0.06 Å outwards on average.", "A learned potential (PET-OMat) gave DFT its first guess, and found no other low minimum by pushing the atoms around this vacancy. From the undistorted crystal, DFT reached the same energy. A further site was relaxed only with that potential, which puts Y2 higher, though it can misrank them.", "The crystal lies above a mixture that has elemental Y, so Y's chemical potential in it may be above the element's, which would raise the energy by as much.", "The remaining notes are on the crystal's structure and ground state.", "The magnetic order is undecided, since the lowest states are too close to rank with confidence. DFT often gives a metal weak moments that the real one lacks, so this one's may not be real."]}, "run_times": {"this_property": ["The learned potential PET-OMat, relaxations of a supercell with a vacancy (47 atoms, 2 defect positions): 22 s on 16 vCPUs (AMD EPYC).", "r²SCAN+rVV10 relaxation in a fixed cell, 3 runs (18 k-points, spin-polarised): from 3.9 min (48 atoms, 4 steps) to 6.5 min (47 atoms, 6 steps) on 16 vCPUs, summing to 14 min.", "r²SCAN+rVV10 single point, 3 runs (spin-polarised): from 2.3 min (47 atoms, 18 k-points) to 22 min (47 atoms, 120 k-points) on 16 vCPUs, summing to 28 min.", "r²SCAN+rVV10 single point (12 atoms, 72 k-points, spin-polarised): 55 s on 4 vCPUs (Intel Xeon).", "Together these used 11 vCPU-hours.", "Its runs, timed or not, include those on the perfect crystal, but not any shared ones behind its element's energy."]}}